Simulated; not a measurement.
{"formula": "V3Mo2Cr", "space_group": "Cmmm", "property": "relaxed structure and formation energy", "method": {"name": "r²SCAN", "program": "dft", "known_error": "On magnetic metals in our tests, it missed measured formation enthalpies by 0.08 eV per atom and volumes by 2% on average. Its competing phases and elements may have used any of our builds. Put on one zero, their energies agreed within 0.13 meV per atom in nine of ten, but about one magnetic run in fifty ended in another state."}, "notes": ["A learned potential took the relaxation's first steps, and DFT finished it. No distortion of lower symmetry was looked for, except any that an order of spins or orbitals brings, so the crystal may be unstable against one.", "The hull is built from a list of measured and predicted phases of these elements, in the same method. Most of those were relaxed by a learned potential and then loosely by DFT, which in a few left the potential's cell as it was.", "In our tests the cohesive energies of 22 transition metals missed by 0.4 eV per atom on average, and a compound carries its elements' errors in proportion.", "The states at the Fermi level are averaged over about 0.1 eV.", "A label such as V1 counts that element's sites, in the structure's order.", "The formation energy is relative to bcc V, bcc Mo and antiferromagnetic bcc Cr.", "Our list of phases has no other structure of this formula, so none was compared.", "r²SCAN puts the magnetic metals Cr, Fe and Co too low in energy beside many of their compounds, so one that has been made can seem unstable, most of all where that element is among its competing phases. In our tests, the formation energies of CoSb, Co₂P, Zr₂Co, HfCo₂, FeGe, FeSi and Cr₃Si lay about 0.1 to 0.2 eV per atom above measured ones, but those of Pt's alloys with Cr or Fe (CrPt₃, FePt, FePt₃ and Fe₃Pt) lay about as far below.", "r²SCAN can give a metal moments that are too large, or that the real one lacks, and can choose the wrong order."], "values": {"formation_energy_eV_per_atom": -0.03, "energy_above_hull_meV_per_atom": 70, "cohesive_energy_eV_per_atom": 4.82, "band_gap_eV": 0.0, "states_at_fermi_level_per_eV_per_atom": 0.8, "unenhanced_sommerfeld_coefficient_mJ_per_K2_per_mol_of_atoms": 1.88, "density_g_per_cm3": 7.95, "volume_Å3_per_atom": 13.82, "magnetic_order": "antiferromagnetic", "kind_of_order_is_decided_in_this_method": true, "net_moment_μB_per_formula_unit": 0.0, "dimensions_of_bonding": 3, "is_polar": false, "nearest_neighbours_Å": {"V–Cr": 2.51, "V–Mo": 2.54, "Mo–Mo": 2.65}, "neighbours": {"V1": "2 Cr at 2.54 Å, 6 Mo (2 at 2.63, 2 at 2.98 and 2 at 3.07 Å) and 6 V (4 at 2.66 and 2 at 3.00 Å)", "V2": "3 Cr (1 at 2.51 and 2 at 2.98 Å), 5 Mo (3 at 2.54 to 2.65 and 2 at 3.07 Å) and 6 V (4 at 2.63 to 2.66 and 2 at 3.00 to 3.06 Å)", "Mo1": "6 Mo (4 at 2.65 and 2 at 3.03 Å) and 8 V (4 at 2.65 and 4 at 3.07 Å)", "Mo2": "8 V (4 at 2.54 and 4 at 2.98 Å) and 6 Cr (4 at 2.66 and 2 at 3.02 Å)", "Mo3": "8 V (4 at 2.63 and 4 at 3.07 Å) and 6 Mo (4 at 2.65, 1 at 3.02 and 1 at 3.03 Å)", "Cr": "8 V (2 at 2.51, 2 at 2.54 and 4 at 2.98 Å), 3 Cr (2 at 2.64 and 1 at 3.04 Å) and 3 Mo (2 at 2.66 and 1 at 3.02 Å)"}, "lowest_mixture_of_other_formulas": [{"formula": "V3Mo2", "space_group": "R-3m", "share_of_atoms": 0.833, "formation_energy_eV_per_atom": -0.121, "structure_is_by_analogy": true}, {"formula": "Cr", "share_of_atoms": 0.167}], "energy_above_that_mixture_meV_per_atom": 70}, "structure": {"cell": {"a": 4.357, "b": 9.069, "c": 8.391}, "sites": [["V", "4k", 0, 0, 0.2573], ["V", "8n", 0, 0.3313, 0.2583], ["Mo", "2b", 0.5, 0, 0], ["Mo", "2c", 0.5, 0, 0.5], ["Mo", "4i", 0, 0.1664, 0], ["Cr", "4j", 0, 0.1674, 0.5]], "relaxed_in": "r²SCAN", "before_relaxation": {"source": "a calculated one from the Alexandria database", "space_group": "Cmmm", "cell": {"a": 4.366, "b": 9.122, "c": 8.391}, "sites": [["V", "4k", 0, 0, 0.2608], ["V", "8n", 0, 0.3302, 0.2598], ["Mo", "2b", 0.5, 0, 0], ["Mo", "2c", 0.5, 0, 0.5], ["Mo", "4i", 0, 0.1661, 0], ["Cr", "4j", 0, 0.1685, 0.5]]}}, "run_times": {"relaxation_and_ground_state": ["The learned potential PET-OMat, first guess at the structure, which DFT may not use (12 atoms): 9 s on 4 vCPUs (AMD EPYC).", "r²SCAN single point, 24 runs (12 atoms): from 15 s (256 k-points, light settings) to 80 s (240 k-points, spin-polarised, light settings) on 4 vCPUs (Intel Xeon), summing to 21 min.", "r²SCAN single point, 44 runs: from 17 s (12 atoms, 576 k-points) to 1.7 min (24 atoms, 128 k-points, spin-polarised, light settings) on 16 vCPUs, summing to 32 min.", "r²SCAN relaxation, 7 runs: from 15 s (12 atoms, 240 k-points, 7 steps) to 1.9 min (24 atoms, 135 k-points, spin-polarised, 7 steps) on 16 vCPUs (Intel Xeon), summing to 6.2 min.", "r²SCAN single point (12 atoms, 180 k-points, spin-polarised, light settings): 4.8 min on 4 vCPUs (Intel Xeon).", "r²SCAN single point with band energies (24 atoms, 320 k-points, bands at 123 k-points, spin-polarised): 2.2 min on 16 vCPUs (Intel Xeon).", "Together these used 13 vCPU-hours."]}}